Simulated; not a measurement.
{"formula": "KCaSbI6", "space_group": "P312", "property": "refractive index and optical absorption", "method": {"name": "r²SCAN+rVV10 by independent particles, moved to HSE06's gap, without excitons, local fields, phonons or spin–orbit coupling", "program": "dft", "known_error": "In our tests on 54 crystals with direct gaps over 1.2 eV, it missed the refractive index measured below the gap by 3% on average, while Abbe numbers were about a quarter too high, and absorption near the edge was often only half the measured."}, "notes": ["The onsets share the error of HSE06's gap. In our tests on 31 oxides and halides of Zn, Cd, Ga, In, Ge, Sn or Sb, HSE06's gap was nearly always narrower than the measured one, by 0.55 eV on average.", "Coordinates of k are in the reciprocal axes of the conventional cell.", "The remaining notes are on the crystal's structure and ground state.", "The gap of a halide in r²SCAN+rVV10 is typically 25 to 35% too narrow, by our tests.", "With spin–orbit coupling a gap in r²SCAN+rVV10 is usually too narrow, so it needn't be nearer the real one than the gap without."], "caution": "Some of these results are doubtful; see the notes after them.", "structure": {"cell": {"a": 7.86, "c": 7.392}, "sites": [["K", "1a", 0, 0, 0], ["Ca", "1d", "1/3", "2/3", 0.5], ["Sb", "1f", "2/3", "1/3", 0.5], ["I", "6l", 0.3688, 0.0078, 0.7404]], "relaxed_in": "r²SCAN+rVV10", "starting_structure": "a calculated one from the Alexandria database"}, "values": {"refractive_index_at_long_wavelengths": 2.19, "electronic_permittivity": 4.81, "refractive_index_at_589_nm": 2.38, "refractive_index_at_589_nm_by_polarisation": {"across c": 2.4, "along c": 2.36}, "birefringence_at_long_wavelengths": 0.023, "birefringence_at_589_nm": 0.041, "abbe_number": 7.1, "onset_of_direct_absorption_at_1_per_μm_eV": 3.14, "onset_above_band_gap_eV": 0.0, "onset_of_direct_absorption_at_10_per_μm_eV": 3.2, "direct_absorption_at_589_nm_per_μm": 0, "efficiency_of_an_ideal_solar_cell_0.5_μm_thick_by_direct_absorption_percent": 3.2}, "ground_state": {"method": "r²SCAN+rVV10", "program": "dft", "energy_above_hull_meV_per_atom": 33, "magnetic_order": "none"}, "notes_on_the_results": {"notes": ["Every transition is moved up by 0.41 eV, which makes the least direct gap 3.14 eV, as in HSE06. That is also its band gap.", "The transition across r²SCAN+rVV10's least direct gap, at a point near k = (0.33, 0.32, 0.22), is allowed: its Kane energy 2|p|²/m is 1.26 eV, as a mean over polarisations (1.9 across c and 0.00 along c).", "The polarisations' onsets lie close together: their spread, from where one reaches 1 per μm to where all do, is 0.03 eV.", "Up to 10 eV, the mean ε₂, smoothed by 0.1 eV, has peaks of 7.8 at 3.6 eV, 9.1 at 4.5 eV and 5.0 at 8.0 eV.", "Sunlight (AM1.5G) offers 1.2 mA/cm² above the band gap of 3.14 eV, of which a film 500 nm thick on a mirror, with no reflection at its front, absorbs 1.2. With only the radiative loss of a perfect absorber with that gap, a film's efficiency would be 3.2%.", "Spin–orbit coupling, which is left out, narrows the least direct gap by 0.37 eV, and may move the onsets by as much. A solar cell's efficiency could be far from this one."]}, "run_times": {"this_property": ["HSE06 single point with band energies (9 atoms, 3×3×3 k-mesh, bands at 6 k-points): 66 s on 16 vCPUs (Intel Xeon).", "r²SCAN+rVV10 single point with independent-particle optics (9 atoms, 4×4×4 k-mesh, 139 bands, k·p interpolation between the k-points): 84 s on 4 vCPUs (Intel Xeon).", "r²SCAN+rVV10 single point with independent-particle optics (9 atoms, 4×4×4 k-mesh, 1 k-point for the optics, 31 empty bands): 59 s on 4 vCPUs (Intel Xeon).", "Together these used 27 vCPU-minutes."]}}